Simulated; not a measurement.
{"formula": "V5(PO4)2(P2O7)2", "space_group": "P2_1/c", "property": "band gap", "method": {"name": "HSE06, without phonons or spin–orbit coupling", "program": "dft", "known_error": "In our tests HSE06 and r²SCAN disagreed on which magnets are half-metals, as on Co₂MnSi and Co₂FeSi, and we have no test of one spin's gap against measurement."}, "notes": ["HSE06 exaggerates a metal's splitting of the spins, and can make a half-metal of one that really has no such gap, or no moments.", "The calculation keeps the crystal's symmetry, so it could miss a gap that needs orbitals or charges to order, or atoms to pair.", "The remaining notes are on the crystal's structure and ground state.", "r²SCAN+U can choose the wrong magnetic order, or give one to a crystal that really has none."], "caution": "The crystal's structure or ground state is in some doubt; see the notes after the results.", "values": {"band_gap_eV": 0.0, "gap_of_one_spin_eV": 3.22, "sizes_of_the_largest_moments_within_atomic_spheres_μB": {"V": 1.86}}, "structure": {"cell": {"a": 12.627, "b": 6.59, "c": 10.408, "beta": 104.04}, "sites": [["V", "2a", 0, 0, 0], ["V", "4e", 0.1374, 0.2545, 0.2869], ["V", "4e", 0.3329, 0.0083, 0.805], ["P", "4e", 0.0869, 0.7352, 0.7786], ["P", "4e", 0.2592, 0.1136, 0.0747], ["P", "4e", 0.4188, 0.6967, 0.5967], ["O", "4e", 0.0012, 0.2053, 0.858], ["O", "4e", 0.0033, 0.714, 0.3639], ["O", "4e", 0.1489, 0.5431, 0.8233], ["O", "4e", 0.1609, 0.5825, 0.2724], ["O", "4e", 0.1641, 0.5296, 0.5542], ["O", "4e", 0.2456, 0.2168, 0.6701], ["O", "4e", 0.2738, 0.1923, 0.9409], ["O", "4e", 0.3689, 0.4925, 0.646], ["O", "4e", 0.3704, 0.6303, 0.1591], ["O", "4e", 0.3842, 0.6983, 0.4472], ["O", "4e", 0.4593, 0.1764, 0.8475]], "relaxed_in": "r²SCAN+U (U = 1 eV on V)", "starting_structure": "a calculated one from the Materials Project"}, "ground_state": {"method": "r²SCAN+U", "program": "dft", "energy_above_hull_meV_per_atom": 31, "band_gap_eV": 0.0, "magnetic_order": "ferrimagnetic", "kind_of_order_is_decided_in_this_method": false}, "notes_on_the_results": {"notes": ["The bands touch, cross or nearly do, so any gap is under 0.05 eV.", "The band edges aren't followed once the gap has closed, so how far the bands overlap or have crossed is unknown.", "It is a half-metal in HSE06: the minority spin has a gap of 3.22 eV, with the Fermi level about 2.2 eV above the gap's lower edge.", "In r²SCAN+U it is a half-metal too.", "The remaining notes are on the crystal's structure and ground state.", "The magnetic order is undecided, since the lowest states are too close to rank with confidence.", "The ground state's Fermi level lies about 0.1 eV above a gap of about 0.8 eV, with 2 electrons between them for every 66 atoms, and about 0.6 eV below a gap of about 1.1 eV, with 8 holes between them for every 66 atoms.", "The crystal comes out as a metal with its U, which suits insulators: a U favours moments, and an order of charges or orbitals that would open a gap can be missed."]}, "run_times": {"this_property": ["HSE06 single point with band energies, 2 runs (66 atoms, 9 k-points, bands at 11 k-points, spin-polarised): 4.5 to 7.6 min each on 32 vCPUs (Intel Xeon).", "PBEsol+U single point, 2 runs (66 atoms, 4 k-points, spin-polarised): 53 to 59 s each on 4 vCPUs (Intel Xeon).", "PBEsol+U search for the lowest filling of the orbitals (66 atoms, 4 k-points, spin-polarised, light settings): 3.4 min on 16 vCPUs (AMD EPYC).", "Together these used 7.5 vCPU-hours."]}}